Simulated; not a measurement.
{"formula": "ScCl3", "space_group": "R-3", "property": "relaxed structure and ground state", "method": {"name": "r²SCAN+D4", "program": "dft", "in_general": "The crystal is relaxed with density functional theory in a plane-wave PAW code, using r²SCAN+D4, with spin. That is r²SCAN, a meta-GGA functional, with the D4 correction for dispersion forces. DFT starts from a learned potential's guess (PET-MAD or PET-OMat) where that lies near the starting structure, and from the starting structure too where the guess goes far. A few collinear magnetic orders are tried wherever a moment survives, and the relaxation keeps the starting symmetry unless such an order lowers it. All this is at 0 K, for perfectly ordered crystals, without zero-point energy, spin–orbit coupling or a Hubbard U. D4 adds an attraction between pairs of atoms, whose strength goes by their elements, their numbers of neighbours and their estimated charges, and a term for triples. For many elements the pairs' strength can change abruptly with the number of neighbours, which put steps of up to 40 meV per atom in the energies of their measured crystals as we scaled the cells. Such steps turned up with Be, Na, Mg, K, Ca, Cr, Mn, Fe, Co, Ni, Rb, Sr, Tc, Ru, Pd, In, Sn, Cs, Ba, Eu, Re, Os, Tl and Pb, though seldom with some of them. Smaller ones, of up to about 7 meV per atom, also turned up with some of the other elements, most often Mo and W."}, "values": {"volume_Å3_per_atom": 26.08, "density_g_per_cm3": 2.41, "formation_energy_eV_per_atom": -2.5, "band_gap_eV": 4.16, "least_direct_gap_eV": 4.3, "magnetic_order": "none"}, "structure": {"cell": {"a": 6.372, "c": 17.803}, "sites": [["Sc", "6c", 0, 0, 0.1666], ["Cl", "18f", -0.0004, 0.3579, 0.5794]], "relaxed_in": "r²SCAN+D4", "starting_structure": "a measured one from the Crystallography Open Database", "before_relaxation": {"space_group": "R-3", "cell": {"a": 6.378, "c": 17.79}, "sites": [["Sc", "6c", 0, 0, 0.1667], ["Cl", "18f", 0.001, 0.3457, 0.5791]]}}, "measured": ["Measured at 293 K: a = 6.378 Å and c = 17.790 Å (Acta Chemica Scandinavica, 1994; COD 1558410). The relaxed volume is 0.1% smaller. In the measured cell, the relaxed fractional coordinates put every atom within 0.09 Å of its measured place."], "notes_on_the_results": {"notes": ["Relaxed ScCl₃: space group R-3, 8 atoms in the primitive cell, 26.08 Å³ per atom, 2.41 g/cm³", "Neighbours: Sc has 6 Cl at 2.49 Å [ScCl₆ octahedron, angles 85 to 94°]. Cl has 2 Sc at 2.49 Å (95° apart). The shortest Sc–Sc distance is 3.68 Å.", "The strongest bonds, judged by their lengths, form layers, and the shortest contact between those is Cl–Cl at 3.72 Å.", "Formation energy: −2.500 eV per atom, from hcp Sc (space group P6_3/mmc, ferromagnetic in r²SCAN+D4, unlike the real metal; the moments lower it by about 40 meV per atom) and Cl₂ molecules.", "Magnetism: no moments survive from a start with parallel spins.", "Band gap (r²SCAN+D4): 4.16 eV, indirect, from a point near k = (0.18, −0.09, 0.03) to the zone-boundary point k = (0.5, 0, 0.5). The least direct gap is 4.30 eV, at the zone-boundary point k = (0.5, 0, 0.5). Here k is in the reciprocal axes of the conventional cell."]}, "run_times": {"this_calculation": ["r²SCAN+D4 single point (8 atoms, 50 k-points, spin-polarised): 11 s on 4 vCPUs (AMD EPYC).", "r²SCAN+D4 relaxation (8 atoms, 50 k-points, 6 steps): 19 s on 4 vCPUs (Intel Xeon).", "r²SCAN+D4 relaxation (8 atoms, 6×6×6 k-mesh, 2 steps): 3 s on 16 vCPUs (AMD EPYC).", "r²SCAN+D4 single point with band energies, 3 runs (8 atoms, 4×4×4 k-mesh): from 5 s (bands at 15 k-points) to 10 s (bands at 69 k-points) on 4 vCPUs (AMD EPYC), summing to 24 s.", "Together these used 4.4 vCPU-minutes."]}}